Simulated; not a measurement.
{"formula": "CsBe4(BO3)3", "space_group": "Pnma", "property": "spin–orbit splittings at the band edges", "method": {"name": "r²SCAN with spin–orbit coupling", "program": "dft", "known_error": "In our tests on 11 semiconductors with no atom heavier than tellurium, r²SCAN's split-off energies were typically 5% under the measured ones (in Carrier and Wei, arXiv:cond-mat/0403409), while its gaps are usually too narrow, and its spin splittings have had only one test against measurement (Sakano et al., arXiv:1205.3005)."}, "notes": ["The bands, and so the gap, were made self-consistent with spin–orbit coupling, with no atom moved.", "The crystal has an inversion, which with time reversal keeps every level twofold, so no band's spins are split.", "Coordinates of k are in the reciprocal axes of the conventional cell.", "The remaining notes are on the crystal's structure and ground state.", "The gap in r²SCAN is typically 20 to 30% too narrow, by our tests."], "structure": {"cell": {"a": 8.386, "b": 13.371, "c": 6.46}, "sites": [["Cs", "4c", 0.0842, 0.25, 0.1584], ["Be", "8d", 0.0628, 0.5586, 0.4122], ["Be", "8d", 0.2257, 0.1423, 0.6434], ["B", "4c", 0.4533, 0.25, 0.8143], ["B", "8d", 0.173, 0.5312, 0.809], ["O", "4c", 0.3042, 0.25, 0.7268], ["O", "8d", 0.0289, 0.1619, 0.6418], ["O", "8d", 0.0526, 0.5336, 0.6606], ["O", "8d", 0.203, 0.6114, 0.927], ["O", "8d", 0.2402, 0.5578, 0.322]], "relaxed_in": "r²SCAN", "starting_structure": "a calculated one from the Materials Project"}, "values": {"r²SCAN_gap_without_the_coupling_eV": 6.07, "r²SCAN_gap_with_the_coupling_eV": 6.07, "valence_top_at": "near k = (0.33, 0, 0)", "conduction_bottom_at": "Γ", "valence_spin_splitting_meV": 0, "valence_spin_splitting_coefficient_α_eV_Å": 0, "conduction_spin_splitting_meV": 0, "conduction_spin_splitting_coefficient_α_eV_Å": 0}, "ground_state": {"method": "r²SCAN", "program": "dft", "energy_above_hull_meV_per_atom": 0, "magnetic_order": "none"}, "notes_on_the_results": {"notes": ["Without the coupling, neither edge is a threefold level that lies clear of the other bands, so no split-off energy is given."]}, "run_times": {"this_property": ["r²SCAN+SOC single point with band energies (68 atoms, 18 k-points, with a search for the band edges over many further k-points): 46 s on 16 vCPUs (AMD EPYC)."]}}